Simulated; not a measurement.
{"formula": "InTeBr", "space_group": "P2_1/c", "property": "Seebeck coefficient against doping and temperature", "of": {"carriers": "electrons"}, "method": {"name": "Boltzmann equation at a constant relaxation time, on HSE06's bands with spin–orbit coupling, as our own script fitted them to its levels and r²SCAN's", "program": "The DFT code and BoltzTraP2 26.3.1", "known_error": "In our only tests with gaps over 1 eV in r²SCAN, on three oxides and TiCoSb, whose gaps reach 2.2 eV, it fell short of all 14 measured coefficients, typically by a third."}, "notes": ["BoltzTraP2 interpolated the bands from 195 k-points that symmetry leaves distinct, and misses further points near the edges by about 1 meV.", "Each mass is that of one parabolic band with as many electrons and the same conductivity or Seebeck coefficient.", "The values without an axis are for grains of all orientations side by side. In so low a symmetry the axes are the conductivity's principal ones, which are found anew at each doping and temperature.", "While one sign of carrier conducts, the coefficient depends on how the relaxation time changes with energy, and not on its length. The second set of values has scattering in proportion to the density of states, which in doped crystals missed measurements by more, nearly always falling short, and sometimes had the wrong sign.", "The highest power factor is sought among the dopings of 10¹⁷ to 10²¹ per cm³ that give the coefficient the carriers' own sign, and leave the Fermi level within 0.5 eV of the gap.", "Doping only moves the Fermi level in the static crystal's bands, which is crude at 10²¹ per cm³. Phonon drag and polarons are left out, and whether the crystal can be so doped or so heated isn't calculated.", "The remaining notes are on the crystal's structure and ground state.", "The gap in r²SCAN+rVV10 is typically 20 to 30% too narrow, by our tests.", "With spin–orbit coupling a gap in r²SCAN+rVV10 is usually too narrow, so it needn't be nearer the real one than the gap without."], "values": {"net_doping_per_cm3": [1e+18, 1e+19, 1e+20, 1e+21], "seebeck_coefficient_microvolt_per_K": {"300 K": [-503, -307, -129, -31], "600 K": [-593, -395, -206, -65], "900 K": [-648, -450, -257, -94]}, "seebeck_coefficient_with_scattering_by_density_of_states_microvolt_per_K": {"300 K": [-453, -259, -86, 4], "600 K": [-535, -338, -148, -5], "900 K": [-585, -387, -192, -27]}, "seebeck_coefficient_by_axis_microvolt_per_K": {"best conducting": {"300 K": [-495, -299, -126, -36], "600 K": [-594, -397, -210, -74], "900 K": [-655, -458, -265, -105]}, "second": {"300 K": [-511, -313, -127, -20], "600 K": [-586, -388, -194, -43], "900 K": [-632, -433, -238, -67]}, "third": {"300 K": [-521, -328, -159, -38], "600 K": [-622, -425, -232, -86], "900 K": [-677, -479, -284, -116]}}, "conductivity_over_relaxation_time_1e18_per_ohm_m_s": {"300 K": [0.045, 0.45, 4.3, 26], "600 K": [0.039, 0.39, 3.7, 24], "900 K": [0.032, 0.32, 3.1, 21]}, "conductivity_over_relaxation_time_by_axis_1e18_per_ohm_m_s": {"best conducting": {"300 K": [0.071, 0.7, 6.3, 43], "600 K": [0.059, 0.59, 5.5, 40], "900 K": [0.05, 0.49, 4.7, 36]}, "second": {"300 K": [0.056, 0.56, 5.5, 26], "600 K": [0.048, 0.48, 4.5, 24], "900 K": [0.037, 0.37, 3.5, 20]}, "third": {"300 K": [0.0094, 0.094, 1.0, 8.5], "600 K": [0.01, 0.1, 1.0, 8.4], "900 K": [0.0095, 0.095, 0.94, 7.8]}}, "fermi_level_above_the_conduction_band_bottom_eV": {"300 K": [-0.09, -0.03, 0.06, 0.26], "600 K": [-0.24, -0.11, 0.02, 0.24], "900 K": [-0.41, -0.23, -0.04, 0.21]}, "conductivity_mass_in_electron_masses": {"300 K": [0.62, 0.62, 0.66, 1.1], "600 K": [0.72, 0.73, 0.76, 1.2], "900 K": [0.88, 0.88, 0.92, 1.3]}, "seebeck_mass_in_electron_masses": {"300 K": [1.1, 1.1, 1.1, 1.0], "600 K": [1.1, 1.1, 1.1, 1.1], "900 K": [1.1, 1.1, 1.1, 1.1]}, "highest_power_factor_over_relaxation_time_1e10_W_per_m_K2_s": {"300 K": 7.1, "600 K": 17, "900 K": 25}, "doping_at_that_power_factor_per_cm3": {"300 K": 8e+19, "600 K": 2e+20, "900 K": 3e+20}, "seebeck_coefficient_at_that_power_factor_microvolt_per_K": {"300 K": -142, "600 K": -158, "900 K": -168}, "gap_of_these_bands_eV": 2.36}, "structure": {"cell": {"a": 7.361, "b": 7.608, "c": 8.395, "beta": 117.54}, "sites": [["In", "4e", 0.0223, 0.2001, 0.382], ["Te", "4e", 0.2208, 0.6294, 0.9419], ["Br", "4e", 0.3168, 0.0994, 0.0828]], "relaxed_in": "r²SCAN+rVV10", "starting_structure": "a measured one from the Crystallography Open Database"}, "ground_state": {"method": "r²SCAN+rVV10", "program": "dft", "energy_above_hull_meV_per_atom": 0, "magnetic_order": "none"}, "notes_on_the_results": {"notes": ["The bands are r²SCAN's, corrected by a fit to HSE06's own levels at 48 k-points. Near the edges the fit misses a point that is left out of it by about 13 meV, on average.", "The bands have a gap of 2.36 eV, against a gap of 1.95 eV in r²SCAN with spin–orbit coupling.", "Within 0.3 eV of their bottom, the conduction bands have minima at Γ (one valley) and at Γ (one valley, 0.04 eV higher)."]}, "run_times": {"this_property": ["r²SCAN single point, 2 runs (12 atoms): 12 s (3×3×3 k-mesh) and 30 s (96 k-points) on 4 vCPUs (AMD EPYC).", "r²SCAN single point with band energies (12 atoms, 3×3×3 k-mesh, bands at 75 k-points): 13 s on 16 vCPUs (AMD EPYC).", "r²SCAN single point with band energies, 4 runs (12 atoms, 3×3×3 k-mesh): from 11 s (bands at 6 k-points) to 15 s (bands at 16 k-points) on 4 vCPUs (AMD EPYC), summing to 51 s.", "r²SCAN+SOC single point with band energies, 6 runs (12 atoms, 3×3×3 k-mesh): from 11 s (bands at 6 k-points) to 44 s (bands at 89 k-points) on 16 vCPUs (AMD EPYC), summing to 2.4 min.", "Gaussian-process model of a hybrid's correction to the bands, 4 runs: 1 to 2 s each on 4 vCPUs (Intel Xeon), summing to 6 s.", "HSE06+SOC single point with band energies, 4 runs (12 atoms, 12 k-points, light settings): from 62 s (bands at 9 k-points) to 1.8 min (bands at 12 k-points) on 32 vCPUs (AMD EPYC), summing to 5.7 min.", "BoltzTraP2, band interpolation and Boltzmann transport (12 atoms, 11 bands, 195 irreducible k-points): 4 s on 4 vCPUs (Intel Xeon).", "BoltzTraP2, band interpolation and search for valleys (12 atoms, 11 bands, 195 irreducible k-points): 2 s on 4 vCPUs (Intel Xeon).", "Together these used 3.9 vCPU-hours."]}}